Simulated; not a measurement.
{"formula": "ZrFeP", "space_group": "P-62m", "property": "electric field gradients and quadrupole couplings", "method": {"name": "r²SCAN", "program": "dft", "known_error": "In our tests on 74 crystals, none a known magnet or with a U, 83 quadrupole couplings lay typically 10% from the measured ones, but small ones can be far off, and in four salts with nearly degenerate d orbitals Fe's Mössbauer splittings were mostly 1.6 to 3 times too large."}, "notes": ["The gradients are for atoms at rest. Vzz is the tensor's principal value of largest size. A coupling is the size of eQVzz/h, for the isotope's tabulated quadrupole moment Q (Stone, IAEA, INDC(NDS)-0833, 2021). A site's number counts its element's sites in the structure's order.", "The remaining notes are on the crystal's structure and ground state.", "r²SCAN puts the magnetic metals Cr, Fe and Co too low in energy beside many of their compounds, so one that has been made can seem unstable, most of all where that element is among its competing phases.", "r²SCAN can give a metal moments that are too large, or that the real one lacks, and can choose the wrong order."], "caution": "Some of these results are doubtful; see the notes after them.", "values": {"sites": {"Zr": {"Vzz_1e21_V_per_m2": 2.68, "asymmetry": 0.49, "Vzz_axis": "at right angles to c", "isotope": "91Zr", "quadrupole_coupling_size_MHz": 11.4, "highest_NQR_line_MHz": 3.28}, "Fe": {"Vzz_1e21_V_per_m2": -1.26, "asymmetry": 0.85}, "P1": {"Vzz_1e21_V_per_m2": 1.17, "asymmetry": 0.08}, "P2": {"Vzz_1e21_V_per_m2": -3.35, "asymmetry": 0.15}}}, "structure": {"cell": {"a": 6.508, "c": 3.556}, "sites": [["Zr", "3f", 0.4063, 0, 0], ["Fe", "3g", 0.7514, 0, 0.5], ["P", "1a", 0, 0, 0], ["P", "2d", "1/3", "2/3", 0.5]], "relaxed_in": "r²SCAN", "starting_structure": "a calculated one from the Open Quantum Materials Database"}, "ground_state": {"method": "r²SCAN", "program": "dft", "energy_above_hull_meV_per_atom": 22, "magnetic_order": "antiferromagnetic"}, "notes_on_the_results": {"notes": ["At Fe, P1 and P2, a coarser mesh of k-points may change the gradient by up to a quarter, or by 0.04 × 10²¹ V/m² where it is small.", "The gradients are those of the magnetic state, whose order, uneven filling of the orbitals or slight distortion can give a site a gradient or an asymmetry that the structure's symmetry forbids. Where it makes a site's atoms differ, the largest is given. Vzz runs from +2.40 to +2.68 at Zr and from −1.26 to −1.08 at Fe. An NQR line leaves out the hyperfine field of that order, which would split it.", "Where the asymmetry is near 1, Vzz's sign and axis say little.", "The remaining notes are on the crystal's structure and ground state.", "A non-collinear magnetic order, of which none was calculated, is likely to be lower.", "In its magnetic order, a distortion strains the crystal by up to 0.3% and shifts atoms by up to 0.02 Å, which is averaged out in the structure that is given."]}, "run_times": {"this_property": ["r²SCAN single point with electric field gradients, 2 runs (18 atoms, spin-polarised): 76 s (360 k-points) and 2.2 min (728 k-points) on 16 vCPUs (Intel Xeon)."]}}